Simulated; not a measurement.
{"material": "amorphous Zr₀.₈Ga₀.₂O₁.₉ on 4H-SiC", "family": "amorphous insulators on GaN and silicon carbide", "design": {"channel": "4H-SiC", "host": "Zr", "guest": "Ga", "share": 0.2, "nitrogen": 0}, "what": "one cell of amorphous Zr₀.₈Ga₀.₂O₁.₉", "formula": "Ga8Zr32O76", "method": "Quenched from the melt with the learned potential PET-MAD, which also gave the vibrations, and relaxed with its cell in r²SCAN (our DFT code). The gap with vibrations is from one snapshot, so its difference from the gap at rest is noisy. A gap is at Γ. It passes over one filled level for every 20 anions, and up to as many empty ones that are spread over fewer than ten atoms. The optical permittivity is from r²SCAN in VASP.", "check_against_measurements": {"summary": "Barriers for holes were compared with 18 photoemission values from three groups, mostly of simple oxides on GaN. A change of insulator within one group's values was 0.63 eV off, against 1.03 eV for predicting no change, but among the metal oxides alone it was hardly better than predicting no change. Barriers for electrons failed the same check (1.6 eV off, no better than no change), and oxynitrides, the interface's own dipole and the other properties are unchecked.", "properties": {"barrier for holes": {"bar": "missed, with an error in a change of 0.63 eV, where 0.5 was allowed and predicting no change gives 1.03", "least_change_taken_as_resolved": "0.65 eV"}}, "failed": {"barrier for electrons": "an error in a change of 1.63 eV, against a bar of 0.50 and 1.60 for predicting no change"}}, "known_limit": "Against 12 measured cases on GaN and SiC, ten of this method's conduction edges were within about 0.8 eV, as often high as low. MgO's was about 3 eV too low, and that of an oxide of Al and Ti 1.5 eV too high. So a change in the barrier for electrons between insulators was no better than predicting none.", "caveats": ["By our own rule, a cell is partly crystallised if its cations' strongest Bragg peak is over half a perfect crystal's. Glassy ones have 0.15 to 0.4 of it, and some lie between.", "The hybrid's gaps of these glasses can miss those of real films by about 2 eV either way. Silica's is 9.9 eV against a measured 8.9 (Afanas'ev and Stesmans, 2000), and MgO's barriers on GaN are 2.3 eV for holes and 0.1 for electrons, against a measured 1.2 and 2.8 (Supardan and colleagues, 2019)."], "quench_ps": 14.4, "partly_crystallised": false, "density_g_cm3": 5.187, "optical_permittivity_zz": 4.317, "gap_ev": {"r2scan": 4.191, "hse06": 5.294, "dielectric_dependent_pbe0": 5.882, "dielectric_dependent_pbe0_with_vibrations": 5.46}, "cations": {"Ga": {"anions_around": 4.625, "median_bond_angstrom": 1.903}, "Zr": {"anions_around": 6.531, "median_bond_angstrom": 2.129}}, "largest_force_left_ev_angstrom": 0.054, "structure_from_learned_potential": {"lattice_angstrom": [[11.496, 0.0, 0.0], [0.0, 11.496, 0.0], [0.0, 0.0, 11.496]], "sites_fractional": [["O", 0.2433, 0.481, 0.2021], ["O", 0.7561, 0.2222, 0.3885], ["O", 0.3364, 0.3524, 0.7677], ["O", 0.7106, 0.4099, 0.2028], ["Zr", 0.4321, 0.8073, 0.3278], ["O", 0.5216, 0.5293, 0.0008], ["O", 0.451, 0.121, 0.7236], ["Zr", 0.2515, 0.8854, 0.7438], ["Zr", 0.0188, 0.506, 0.9278], ["Zr", 0.1936, 0.4282, 0.3875], ["O", 0.9884, 0.0039, 0.2493], ["Ga", 0.0078, 0.9343, 0.7304], ["Zr", 0.0946, 0.0446, 0.0037], ["O", 0.5671, 0.7542, 0.753], ["Zr", 0.8002, 0.1377, 0.5298], ["O", 0.2235, 0.168, 0.9434], ["Zr", 0.6214, 0.176, 0.7758], ["Zr", 0.5275, 0.9066, 0.8493], ["Zr", 0.3317, 0.8209, 0.0548], ["Zr", 0.9524, 0.6834, 0.3522], ["O", 0.9712, 0.6578, 0.5271], ["O", 0.6238, 0.1405, 0.5906], ["O", 0.147, 0.5408, 0.5733], ["O", 0.8748, 0.4338, 0.0164], ["Zr", 0.7121, 0.8263, 0.437], ["Zr", 0.9828, 0.5386, 0.6566], ["O", 0.7007, 0.6701, 0.124], ["O", 0.4477, 0.6275, 0.2866], ["O", 0.3058, 0.6481, 0.06], ["O", 0.5535, 0.9941, 0.0028], ["O", 0.5269, 0.8794, 0.4884], ["Ga", 0.4741, 0.5119, 0.4067], ["O", 0.7695, 0.621, 0.3765], ["O", 0.3436, 0.4826, 0.4983], ["O", 0.1304, 0.2392, 0.7177], ["O", 0.0956, 0.3913, 0.0411], ["Zr", 0.4799, 0.3935, 0.8869], ["Zr", 0.2339, 0.2927, 0.1155], ["O", 0.7449, 0.7469, 0.5955], ["O", 0.9262, 0.5506, 0.2235], ["O", 0.1946, 0.9324, 0.0964], ["O", 0.8464, 0.822, 0.32], ["O", 0.5568, 0.6295, 0.5117], ["O", 0.757, 0.9388, 0.1174], ["O", 0.0689, 0.6363, 0.0176], ["Zr", 0.7501, 0.295, 0.0588], ["O", 0.259, 0.7731, 0.2327], ["O", 0.1182, 0.9424, 0.8512], ["O", 0.5104, 0.1491, 0.3774], ["O", 0.3642, 0.3771, 0.0273], ["O", 0.7343, 0.1545, 0.9393], ["O", 0.0861, 0.8263, 0.4155], ["Zr", 0.2847, 0.505, 0.691], ["Zr", 0.2897, 0.1838, 0.7873], ["O", 0.7014, 0.8303, 0.9202], ["O", 0.9581, 0.1222, 0.9037], ["Zr", 0.4762, 0.0584, 0.5568], ["O", 0.9497, 0.9386, 0.025], ["O", 0.9686, 0.1757, 0.464], ["O", 0.7706, 0.9778, 0.4871], ["O", 0.5882, 0.3549, 0.7272], ["Ga", 0.5022, 0.1366, 0.0561], ["Zr", 0.165, 0.7145, 0.5223], ["O", 0.114, 0.1629, 0.1417], ["Ga", 0.5418, 0.6376, 0.878], ["O", 0.8919, 0.2492, 0.1594], ["O", 0.6127, 0.4257, 0.4401], ["O", 0.9297, 0.398, 0.7804], ["O", 0.4984, 0.7632, 0.9721], ["O", 0.0505, 0.3548, 0.2897], ["O", 0.8706, 0.8909, 0.7915], ["O", 0.8052, 0.4914, 0.609], ["O", 0.6656, 0.3702, 0.9235], ["O", 0.4541, 0.8676, 0.1606], ["Zr", 0.9976, 0.1766, 0.2887], ["Zr", 0.7698, 0.7439, 0.7655], ["Zr", 0.9647, 0.2169, 0.7669], ["Zr", 0.614, 0.291, 0.3151], ["O", 0.61, 0.817, 0.2926], ["O", 0.0298, 0.7744, 0.2063], ["Ga", 0.903, 0.8885, 0.1768], ["Zr", 0.1505, 0.9177, 0.282], ["O", 0.7946, 0.23, 0.7023], ["Ga", 0.9678, 0.4016, 0.1562], ["O", 0.1242, 0.6024, 0.3537], ["Zr", 0.4612, 0.7472, 0.6035], ["O", 0.3288, 0.1434, 0.5099], ["O", 0.2667, 0.2889, 0.2954], ["O", 0.2286, 0.0447, 0.6777], ["Ga", 0.7007, 0.5467, 0.5014], ["Zr", 0.1567, 0.6397, 0.1687], ["O", 0.1507, 0.3145, 0.5069], ["Zr", 0.7417, 0.4267, 0.7696], ["O", 0.9192, 0.635, 0.7845], ["O", 0.3438, 0.9037, 0.8936], ["O", 0.327, 0.9566, 0.3361], ["O", 0.4874, 0.2133, 0.9108], ["O", 0.6591, 0.0035, 0.7839], ["O", 0.1326, 0.5118, 0.7858], ["O", 0.1045, 0.8285, 0.6516], ["Zr", 0.4149, 0.5157, 0.1421], ["O", 0.6903, 0.5858, 0.8227], ["O", 0.4234, 0.9093, 0.6789], ["O", 0.4335, 0.5502, 0.7869], ["Zr", 0.7971, 0.9864, 0.9397], ["Zr", 0.343, 0.1341, 0.3245], ["Ga", 0.7602, 0.5603, 0.2169], ["O", 0.3321, 0.7513, 0.4705], ["O", 0.2958, 0.7036, 0.6797], ["O", 0.6127, 0.216, 0.1452], ["Zr", 0.6255, 0.8218, 0.1066], ["O", 0.4712, 0.4048, 0.2702], ["O", 0.1548, 0.0903, 0.368], ["O", 0.9798, 0.0736, 0.6524], ["O", 0.3697, 0.1534, 0.1447], ["Zr", 0.1375, 0.1482, 0.543]]}, "structure_after_r2scan": {"lattice_angstrom": [[11.435, 0.21, -0.077], [0.21, 11.576, -0.241], [-0.077, -0.241, 11.36]], "sites_fractional": [["O", 0.2514, 0.4858, 0.2111], ["O", 0.7904, 0.2049, 0.3812], ["O", 0.3327, 0.3335, 0.7699], ["O", 0.7257, 0.4073, 0.1929], ["Zr", 0.4264, 0.8078, 0.3246], ["O", 0.5181, 0.5274, 0.9884], ["O", 0.4526, 0.0994, 0.7422], ["Zr", 0.2386, 0.8934, 0.7436], ["Zr", 0.0169, 0.497, 0.9249], ["Zr", 0.1998, 0.442, 0.3887], ["O", 0.9829, 0.016, 0.262], ["Ga", 0.9855, 0.9299, 0.74], ["Zr", 0.0811, 0.0697, 0.0178], ["O", 0.5565, 0.7444, 0.7457], ["Zr", 0.8037, 0.1248, 0.5386], ["O", 0.2245, 0.1758, 0.9611], ["Zr", 0.6259, 0.1671, 0.7799], ["Zr", 0.5158, 0.9011, 0.8448], ["Zr", 0.318, 0.8239, 0.053], ["Zr", 0.9524, 0.692, 0.3499], ["O", 0.9698, 0.6625, 0.525], ["O", 0.6232, 0.123, 0.5933], ["O", 0.1454, 0.5426, 0.5607], ["O", 0.882, 0.4329, 0.0179], ["Zr", 0.7069, 0.8207, 0.4357], ["Zr", 0.981, 0.535, 0.6501], ["O", 0.6913, 0.6578, 0.1167], ["O", 0.4492, 0.6305, 0.2792], ["O", 0.2994, 0.648, 0.0568], ["O", 0.5668, 0.9896, 0.0022], ["O", 0.523, 0.8721, 0.491], ["Ga", 0.4853, 0.51, 0.3954], ["O", 0.7713, 0.6284, 0.3684], ["O", 0.3542, 0.4946, 0.4903], ["O", 0.1279, 0.2252, 0.7287], ["O", 0.103, 0.402, 0.0566], ["Zr", 0.4794, 0.3874, 0.8809], ["Zr", 0.2426, 0.2942, 0.1197], ["O", 0.7398, 0.729, 0.5895], ["O", 0.9339, 0.5566, 0.2195], ["O", 0.1843, 0.9456, 0.1009], ["O", 0.8436, 0.8282, 0.3212], ["O", 0.5541, 0.6296, 0.4996], ["O", 0.7529, 0.915, 0.1184], ["O", 0.0635, 0.6348, 0.0088], ["Zr", 0.7782, 0.2872, 0.0411], ["O", 0.2541, 0.7801, 0.2283], ["O", 0.104, 0.976, 0.8481], ["O", 0.5298, 0.1674, 0.3519], ["O", 0.3644, 0.3779, 0.0242], ["O", 0.7429, 0.1386, 0.9249], ["O", 0.0858, 0.836, 0.4175], ["Zr", 0.2785, 0.4721, 0.6707], ["Zr", 0.2909, 0.1739, 0.8046], ["O", 0.686, 0.8101, 0.9182], ["O", 0.9647, 0.1957, 0.9364], ["Zr", 0.475, 0.0389, 0.5736], ["O", 0.9351, 0.9746, 0.0291], ["O", 0.9855, 0.1898, 0.5042], ["O", 0.771, 0.9665, 0.4958], ["O", 0.574, 0.3392, 0.7212], ["Ga", 0.5198, 0.1374, 0.0586], ["Zr", 0.1588, 0.7188, 0.5245], ["O", 0.1163, 0.1783, 0.1603], ["Ga", 0.5268, 0.6307, 0.8639], ["O", 0.9023, 0.2586, 0.1725], ["O", 0.6319, 0.4283, 0.4336], ["O", 0.9228, 0.3965, 0.7739], ["O", 0.4807, 0.76, 0.9622], ["O", 0.0488, 0.3652, 0.3206], ["O", 0.8635, 0.8683, 0.8089], ["O", 0.8098, 0.4874, 0.5987], ["O", 0.6776, 0.3566, 0.9089], ["O", 0.446, 0.8684, 0.1554], ["Zr", 0.9891, 0.1879, 0.3155], ["Zr", 0.7603, 0.7276, 0.7647], ["Zr", 0.9602, 0.2173, 0.7702], ["Zr", 0.6411, 0.2916, 0.306], ["O", 0.6044, 0.8155, 0.2893], ["O", 0.0269, 0.7832, 0.201], ["Ga", 0.9026, 0.8989, 0.1818], ["Zr", 0.15, 0.9289, 0.2888], ["O", 0.7842, 0.2358, 0.6985], ["Ga", 0.977, 0.4023, 0.1672], ["O", 0.1274, 0.6141, 0.3505], ["Zr", 0.4447, 0.736, 0.5986], ["O", 0.3533, 0.1446, 0.5086], ["O", 0.2771, 0.2938, 0.3038], ["O", 0.2358, 0.0457, 0.6663], ["Ga", 0.7078, 0.5609, 0.4971], ["Zr", 0.1528, 0.641, 0.1627], ["O", 0.2029, 0.3363, 0.5423], ["Zr", 0.7319, 0.4132, 0.7463], ["O", 0.9152, 0.6281, 0.7836], ["O", 0.3325, 0.9176, 0.8959], ["O", 0.3299, 0.9655, 0.3363], ["O", 0.4954, 0.2127, 0.9164], ["O", 0.6521, 0.9857, 0.7816], ["O", 0.1265, 0.4955, 0.7728], ["O", 0.0896, 0.8326, 0.6589], ["Zr", 0.4172, 0.5174, 0.1358], ["O", 0.6789, 0.5735, 0.8089], ["O", 0.4131, 0.8988, 0.6797], ["O", 0.4202, 0.537, 0.7719], ["Zr", 0.7726, 0.9664, 0.944], ["Zr", 0.363, 0.14, 0.3214], ["Ga", 0.7655, 0.5571, 0.2078], ["O", 0.3231, 0.756, 0.4632], ["O", 0.2829, 0.7149, 0.6765], ["O", 0.6412, 0.2134, 0.1335], ["Zr", 0.6162, 0.809, 0.1028], ["O", 0.4883, 0.4069, 0.257], ["O", 0.1566, 0.1043, 0.3756], ["O", 0.9277, 0.0626, 0.6779], ["O", 0.3841, 0.156, 0.1422], ["Zr", 0.1663, 0.1708, 0.5466]]}, "run_times": ["r²SCAN and HSE06 on the channel's crystal in our DFT code (8 atoms): 8 s on 16 vCPUs (Intel Xeon).", "melt, quench and vibrations of the glass with PET-MAD, 6 runs (116 atoms): 1,118 to 2,377 s each on 4 vCPUs (AMD EPYC, Intel Xeon).", "r²SCAN relaxation of the glass in our DFT code, 6 runs (116 atoms): 289 to 874 s each on 16 vCPUs (AMD EPYC, Intel Xeon).", "levels of the glass in our DFT code, once with HSE06 and twice with dielectric-dependent PBE0, 6 runs (116 atoms): 383 to 644 s each on 16 vCPUs (AMD EPYC, Intel Xeon).", "melt and quench of the insulator on the channel with PET-MAD, 10 runs (267 atoms): 562 to 1,664 s each on 16 vCPUs (AMD EPYC, Intel Xeon).", "r²SCAN relaxation of the stack in our DFT code, 10 runs (363 atoms): 187 to 596 s each on 16 vCPUs (AMD EPYC, Intel Xeon)."]}